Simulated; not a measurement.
{"formula": "Cs2K2OsO4", "space_group": "C2/m", "property": "magnetic ordering temperature, exchange couplings and magnons", "method": {"name": "r²SCAN fit to collinear orders' energies, with a classical Monte Carlo", "program": "The DFT code and UppASD 6.0.2", "known_error": "On insulators in our tests, it came within a quarter of the measured ordering temperature for 8 of 17, and was mostly too high."}, "notes": ["These values belong to the calculated collinear order, which may well not be the real one, and another order would have others.", "The couplings are from the energies of collinear orders, with the relaxed crystal held. 18 runs were made, in cells of up to 36 atoms. The k-meshes have 24 to 60 points.", "The model leaves out anisotropy, which can hold a collinear order against a small gain.", "The Curie–Weiss temperature is much rougher than an ordering temperature, and can have the wrong sign where couplings compete.", "A coupling's neighbours are the number of such pairs that an atom of its first site has, on average.", "With the same couplings, quantum spins S would have mean-field and Curie–Weiss temperatures (S + 1)/S times as large as these classical ones.", "The values leave out spin–orbit coupling.", "The remaining notes are on the crystal's structure and ground state.", "The magnetic orders were compared without spin–orbit coupling, which is strong on Os, and can change which is lowest.", "r²SCAN can choose the wrong magnetic order, or give one to a crystal that really has none."], "caution": "Some of these results are doubtful; see the notes after them.", "values": {"neel_temperature_K": null, "mean_field_temperature_K": null, "curie_weiss_temperature_K": -7.3, "model_keeps_the_order": false, "magnon_bandwidth_meV": null, "mean_spins_with_what_they_induce_μB": {"Os": 2.0}, "chief_couplings": [{"pair": "Os–Os", "distance_Å": 5.67, "neighbours": 4, "spins": "opposed", "J_meV": -0.1}, {"pair": "Os–Os", "distance_Å": 6.44, "neighbours": 2, "spins": "parallel", "J_meV": -0.29}, {"pair": "Os–Os", "distance_Å": 6.76, "neighbours": 2, "spins": "opposed", "J_meV": -0.72}, {"pair": "Os–Os", "distance_Å": 8.01, "neighbours": 4, "spins": "parallel", "J_meV": 0.17}, {"pair": "Os–Os", "distance_Å": 9.34, "neighbours": 4, "spins": "opposed", "J_meV": -0.04}]}, "structure": {"cell": {"a": 9.341, "b": 6.444, "c": 6.76, "beta": 102.6}, "sites": [["Cs", "4i", 0.195, 0, 0.587], ["K", "4i", 0.3689, 0, 0.1086], ["Os", "2a", 0, 0, 0], ["O", "8j", 0.0909, 0.208, 0.1833]], "relaxed_in": "r²SCAN", "starting_structure": "a calculated one, made by putting other elements into a structure from the Materials Project or the Crystallography Open Database and relaxing it with the learned potential PET-OMat"}, "ground_state": {"method": "r²SCAN", "program": "dft", "energy_above_hull_meV_per_atom": 26, "magnetic_order": "antiferromagnetic"}, "notes_on_the_results": {"notes": ["They are fitted to E = −Σ J e·e over pairs of unit vectors, so a positive J favours parallel spins. There are 6 couplings, out to 9.3 Å, which take in those of longer bonds. Of the couplings, 1 is too small to tell from none, and taken as none. The fit misses the energies by 0.01 meV per spin, where those energies span 2.3 meV per spin.", "All of one atom's couplings add up to: Os +2.13 meV. In such a sum each counts as positive where it favours this order. In the model, parallel spins lie 2.0 meV per spin above this order, with the structure held.", "Cooled in UppASD, the model ends in a spiral or canted state, 0.04 meV per spin below this order. That gain is 3.7% of the cooled state's energy. In that state the Os–Os pairs at 6.44 Å that are parallel in this order have a mean cosine of 0.00, and the Os–Os pairs at 8.01 Å that are parallel in this order have a mean cosine of +0.71.", "In a classical Monte Carlo (UppASD) the cooled state orders at 4.6 K, against 8.4 K in mean field. Since that state isn't the collinear order that was calculated, neither of its temperatures is given as a value.", "The remaining notes are on the crystal's structure and ground state.", "Without a U, the gap in r²SCAN of a compound with moments on an open d shell can be several times too narrow."]}, "run_times": {"this_property": ["r²SCAN single point, 18 runs (spin-polarised): from 9 s (18 atoms, 60 k-points) to 59 s (36 atoms, 30 k-points) on 16 vCPUs, summing to 6.2 min.", "UppASD, classical Heisenberg Monte Carlo temperature scan with the model's ground state (2 spins and 16 couplings per cell, supercells of some thousands of spins): 51 s on 16 vCPUs (AMD EPYC).", "Together these used 1.9 vCPU-hours."]}}